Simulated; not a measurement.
{"formula": "Y5Cu2Ag", "space_group": "I4/mcm", "property": "Bader charges", "method": {"name": "r²SCAN, with Bader's analysis of the density", "program": "our DFT code", "known_error": "In our tests on over 100 crystals, our DFT code's and VASP's mean charges of an element differed by 0.01 e in the median, and by about 0.3 e at most, in perchlorates, where our DFT code's match a calculation with all the electrons."}, "notes": ["Sites are numbered by element in the order of the structure's list, and are given only where an element's atoms differ by 0.05 e or more.", "A Bader charge is not an oxidation state: in a salt it's usually smaller, and in an alloy it also counts how the atoms share the space.", "Our own script averages the atoms' charges, and gives any maximum of the density on a bond between two like atoms of a non-metal or metalloid to those atoms.", "Electrons between the atoms, as in an electride, count as an atom's unless the density has a maximum there."], "caution": "The crystal's structure or ground state is in some doubt; see the notes after the results.", "structure": {"cell": {"a": 7.883, "c": 12.805}, "sites": [["Y", "4c", 0, 0, 0], ["Y", "16l", 0.1601, 0.6601, 0.1406], ["Cu", "8h", 0.3743, 0.8743, 0], ["Ag", "4a", 0, 0, 0.25]], "relaxed_in": "r²SCAN", "starting_structure": "a calculated one from the Alexandria database"}, "values": {"mean_charges_e": {"Y": 1.28, "Cu": -2.04, "Ag": -2.21}, "charges_of_unlike_sites_e": {"Y1": 1.32, "Y2": 1.27}, "mean_basin_volumes_Å3": {"Y": 20.2, "Cu": 29.2, "Ag": 38.5}, "electrons_outside_the_atoms_per_formula_unit": 0.12}, "ground_state": {"method": "r²SCAN", "program": "our DFT code", "energy_above_hull_meV_per_atom": 40, "magnetic_order": "ferromagnetic"}, "notes_on_the_results": {"notes": ["The density has maxima away from the nuclei, whose 0.12 electrons per formula unit belong to no atom.", "The remaining notes are on the crystal's structure and ground state.", "DFT often gives a metal weak moments that the real one lacks, so this one's may not be real."]}, "run_times": {"this_property": ["Our DFT code, r²SCAN single point with Bader charges, 2 runs (16 atoms, 245 k-points, spin-polarised): 58 s to 1.7 min each on 16 vCPUs (AMD EPYC)."]}}